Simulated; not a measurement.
{"formula": "Y6AuSe3S2", "space_group": "C2/m", "property": "electric field gradients and quadrupole couplings", "method": {"name": "r²SCAN", "program": "dft", "known_error": "These runs use's own PAW data, which differ from the ground state's."}, "notes": ["The gradients are for atoms at rest. Vzz is the tensor's principal value of largest size. A coupling is the size of eQVzz/h, for the isotope's tabulated quadrupole moment Q (Stone, IAEA, INDC(NDS)-0833, 2021). A site's number counts its element's sites in the structure's order.", "Spin–orbit coupling is left out, which can move the gradients at and beside Au. In our tests it moved some heavy elements' by next to nothing, and Bi's in Bi₂Se₃ by over half."], "caution": "Some of these results are doubtful; see the notes after them.", "structure": {"cell": {"a": 7.005, "b": 12.115, "c": 7.043, "beta": 109.28}, "sites": [["Y", "4i", 0.2566, 0, 0.7625], ["Y", "8j", 0.2464, 0.1679, 0.2372], ["Au", "2a", 0, 0, 0], ["Se", "2d", 0, 0.5, 0.5], ["Se", "4h", 0, 0.1684, 0.5], ["S", "4g", 0, 0.3341, 0]], "relaxed_in": "r²SCAN", "starting_structure": "a calculated one from the Alexandria database"}, "values": {"sites": {"Y1": {"Vzz_1e21_V_per_m2": -5.18, "asymmetry": 0.07}, "Y2": {"Vzz_1e21_V_per_m2": -5.39, "asymmetry": 0.05}, "Au": {"Vzz_1e21_V_per_m2": -1.95, "asymmetry": 0.14, "Vzz_axis": "along a", "isotope": "197Au", "quadrupole_coupling_size_MHz": 25.8, "highest_NQR_line_MHz": 12.9}, "Se1": {"Vzz_1e21_V_per_m2": -3.5, "asymmetry": 0.62}, "Se2": {"Vzz_1e21_V_per_m2": 1.74, "asymmetry": 0.61}, "S": {"Vzz_1e21_V_per_m2": 0.76, "asymmetry": 0.17, "isotope": "33S", "quadrupole_coupling_size_MHz": 1.27, "highest_NQR_line_MHz": 0.639}}}, "ground_state": {"method": "r²SCAN", "program": "dft", "energy_above_hull_meV_per_atom": 0, "magnetic_order": "none"}, "notes_on_the_results": {"notes": ["At Au, a coarser mesh of k-points changes the gradient by 12%.", "By Löwdin's projections in the DFT code, Au's d orbitals hold 9.49 electrons, and dxy + dx²−y² − (dxz + dyz)/2 − dz² is +0.01, with z along the axis of Vzz. These counts move charge from anions to cations, so they compare only between sites with like neighbours, and to about 0.03 electron. A positive imbalance makes Vzz more positive, but uneven p orbitals, which aren't counted, often outweigh it.", "The gradient at Au is less sure than the known error says. Those of linear gold(I) were 11 to 38% too small, and those of square-planar gold(III) up to 1.9 mm/s off, most of all where the measured one is near zero.", "At Y1, Y2, Se1, Se2 and S, a coarser mesh of k-points may change the gradient by up to a quarter, or by 0.04 × 10²¹ V/m² where it is small."]}, "run_times": {"this_property": ["r²SCAN single point with electric field gradients (12 atoms, 9×9×9 k-mesh): 4.5 min on 4 vCPUs (Intel Xeon).", "r²SCAN single point with electric field gradients on a coarser k-mesh as a check (12 atoms, 288 k-points): 76 s on 4 vCPUs (Intel Xeon).", "r²SCAN single point (12 atoms, 288 k-points): 19 s on 16 vCPUs (AMD EPYC).", "Together these used 28 vCPU-minutes."]}}